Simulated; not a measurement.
{"formula": "RuGa3", "space_group": "P4_2/mnm", "property": "electric field gradients and quadrupole couplings", "method": {"name": "r²SCAN", "program": "dft", "known_error": "In our tests on 74 crystals, 83 quadrupole couplings of various elements lay typically 10% from the measured ones, and within 25% four times in five, though small ones can be far off."}, "notes": ["The gradients are for atoms at rest. Vzz is the tensor's principal value of largest size. A coupling is the size of eQVzz/h, for the isotope's tabulated quadrupole moment Q (Stone, IAEA, INDC(NDS)-0833, 2021). A site's number counts its element's sites in the structure's order.", "The remaining notes are on the crystal's structure and ground state.", "In an intermetallic compound, boride, carbide or silicide of a transition metal, the gap in r²SCAN can be too wide as well as too narrow."], "caution": "Some of these results are doubtful; see the notes after them.", "values": {"sites": {"Ru": {"Vzz_1e21_V_per_m2": 1.73, "asymmetry": 0.42, "isotope": "101Ru", "quadrupole_coupling_size_MHz": 19.2, "highest_NQR_line_MHz": 5.59}, "Ga1": {"Vzz_1e21_V_per_m2": -23.4, "asymmetry": 0.09, "Vzz_axis": "at right angles to c (towards a neighbouring Ru)", "isotope": "69Ga", "quadrupole_coupling_size_MHz": 96.7, "highest_NQR_line_MHz": 48.4}, "Ga2": {"Vzz_1e21_V_per_m2": 17.0, "asymmetry": 0.96, "Vzz_axis": "at 90° to its shortest bond (to Ru)", "isotope": "69Ga", "quadrupole_coupling_size_MHz": 70.5, "highest_NQR_line_MHz": 40.3}}}, "structure": {"cell": {"a": 6.461, "c": 6.727}, "sites": [["Ru", "4f", 0.1598, 0.1598, 0], ["Ga", "4c", 0, 0.5, 0], ["Ga", "8j", 0.3455, 0.3455, 0.2655]], "relaxed_in": "r²SCAN", "starting_structure": "a measured one from the Crystallography Open Database"}, "ground_state": {"method": "r²SCAN", "program": "dft", "energy_above_hull_meV_per_atom": 0, "magnetic_order": "none"}, "notes_on_the_results": {"notes": ["By Löwdin's projections, Ga1's p orbital along the axis of Vzz holds 0.85 electrons, and the two across it 0.48 each on average; Ga2's p orbital along the axis of Vzz holds 0.45 electrons, and the two across it 0.75 each on average. These counts move charge from anions to cations, so they compare only between sites with like neighbours, and to about 0.03 electron. In our tests such counts followed large changes of a gradient, but not always those of about 10%.", "Where the asymmetry is near 1, Vzz's sign and axis say little."]}, "run_times": {"this_property": ["r²SCAN single point with electric field gradients (16 atoms, 128 k-points): 17 s on 4 vCPUs (AMD EPYC).", "r²SCAN single point (16 atoms, 128 k-points): 30 s on 4 vCPUs (AMD EPYC).", "Together these used 3.1 vCPU-minutes."]}}